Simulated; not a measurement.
{"formula": "La8Ge5P", "space_group": "I-4", "property": "orbital make-up of the electronic states", "method": {"name": "r²SCAN, with Löwdin's projections of the states", "program": "our DFT code", "known_error": "In our tests on 61 crystals, our DFT code and VASP agreed within 0.05 eV on a centre and 1 point on a share nine times in ten, but another choice of orbitals often changes a share by 10 to 60% of itself, and typically moves a centre by 0.1 eV, or by 0.3 for an early metal's d and 0.7 for a metal's p."}, "notes": ["Our DFT code projects the states on free atoms' orbitals, made orthogonal by Löwdin's method, and our own script averages over energy, so counts and shares are approximate.", "A shell's centre is the mean energy of the middle 80% of its filled states, over all its element's atoms, and its marks are the means around their 10% and 90% points. Its count includes its share of the bonds, so a formally empty shell has one too.", "Energies are from the Fermi level, and states are counted down to −12 eV, or −17 for La 5d, Ge 4s, Ge 4p and P 3p. A shell may have gaps between its marks, so its centre is a mean and needn't be a level. Weight in a distant band can pull a mark far out, and the centre too.", "Densities of states are of both spins, and are converged to about 5%, except beside narrow peaks and in dips. Those at the Fermi level are averaged over about 0.1 eV, so beside a steep edge they take in its tail.", "The rest of the states lies in shells that aren't named, such as most elements' outer s, or in no orbital, as between the atoms. Most metals' empty p shells aren't projected on, so their neighbours' counts and shares take in part of that weight.", "The d shell of La is wide enough to take in part of the neighbours' states, so its weight in the filled states and at the Fermi level can be too high.", "The f shell of La is empty in the free atom, so its count is mixed in from other states, and its weight in the filled states and at the Fermi level depends much on the projection."], "structure": {"cell": {"a": 9.333, "c": 9.336}, "sites": [["La", "8g", 0.0662, 0.3164, 0.9408], ["La", "8g", 0.0668, 0.1883, 0.3078], ["Ge", "2a", 0, 0, 0], ["Ge", "8g", 0.1254, 0.249, 0.6251], ["P", "2c", 0, 0.5, 0.25]], "relaxed_in": "r²SCAN", "starting_structure": "a calculated one from the Alexandria database"}, "values": {"filled_shells": {"La 5d": {"electrons_per_atom": 2.0, "centre_eV": null, "lower_mark_eV": null, "upper_mark_eV": -0.7}, "La 4f": {"electrons_per_atom": 0.2, "centre_eV": -1.45, "lower_mark_eV": -4.2, "upper_mark_eV": -0.6}, "Ge 4s": {"electrons_per_atom": 1.4, "centre_eV": -7.82, "lower_mark_eV": -8.1, "upper_mark_eV": -7.3}, "Ge 4p": {"electrons_per_atom": 3.0, "centre_eV": -1.62, "lower_mark_eV": -2.7, "upper_mark_eV": -0.9}, "P 3p": {"electrons_per_atom": 3.8, "centre_eV": -2.83, "lower_mark_eV": -3.3, "upper_mark_eV": -1.7}}, "states_at_the_fermi_level_per_eV_per_atom": 0.78, "mean_states_per_eV_per_atom_in_ranges_from_the_fermi_level": {"−1.5 to 0 eV": 0.66, "−0.3 to 0 eV": 0.24, "0 to 0.3 eV": 1.03, "0 to 1.5 eV": 1.03}, "shares_at_the_fermi_level_percent": {"La 5d": 83, "La 4f": 6, "Ge 4p": 5, "P 3p": 1, "the rest": 4}, "states_at_the_fermi_level_per_eV_per_atom_of_its_element": {"La 5d": 1.13, "La 4f": 0.084, "Ge 4s": 0.009, "Ge 4p": 0.11, "P 3p": 0.059}}, "ground_state": {"method": "r²SCAN", "program": "our DFT code", "energy_above_hull_meV_per_atom": 13, "magnetic_order": "none"}, "notes_on_the_results": {"notes": ["Part of La 5d lies far down, among the s bands, which pull its lower mark down to −6.5 eV, and can pull its centre too, which comes out at −2.10 eV, so neither is given as a value.", "Within 1.5 eV of the Fermi level the density of states, per eV and atom and averaged over about 0.1 eV, is highest (1.75) at the upper end of that range. Within 1.5 eV of the Fermi level it is lowest (0.017) at −0.35 eV."]}, "run_times": {"this_property": ["Our DFT code, r²SCAN single point with density of states (14 atoms, 6×6×6 k-mesh, 10×10×10 k-mesh for the density of states): 2.1 min on 16 vCPUs (AMD EPYC)."]}}